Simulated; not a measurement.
{"formula": "ZnGa2O4", "space_group": "Fd-3m", "property": "point defect", "of": {"defect": "Si on Ga's site"}, "method": {"name": "r²SCAN supercell at one k-point, searched from several starting structures in PBEsol, corrected for its size, and set against HSE06's band edges", "program": "VASP 6.6.1, with our DFT code for the band edges and the permittivity, and pydefect 0.10.1 for the correction", "known_error": "Twenty donors' levels were 0.15 eV from measured ones on average, but the seven deeper than 0.1 eV were 0.4 off and the worst 1.4; formation energies were 0.5 eV off for Schottky and Frenkel pairs, nearly all in halides, and a like calculation of neutral oxygen vacancies was 0.8 eV off."}, "notes": ["Charges from +1 to −1 were calculated, in a supercell of 84 atoms whose images lie 10.2 Å apart. There, at one mean-value k-point, away from Γ, VASP relaxed seven defect structures with PBEsol, and then, with r²SCAN, the best at each charge that the defect held. A relaxation stops, often at its first step in the second functional, once it is predicted to gain under 4 meV more in the first or 8 meV in the second, and that gain is counted. One that runs out of steps may have up to 50 meV left. The size correction (after Kumagai and Oba) uses a static permittivity of 10.5.", "A DX centre isn't ruled out, since the search has missed that deep state of charge −1 in other such donors. Only the nearest neighbours are listed, so longer bonds may be left out. HSE06 often makes so wide a gap too narrow, by a few tenths of an eV or, in the widest, by over 2 eV, so levels may lie further from one edge or both than is given, and one just inside the true gap may be missed. The edges' error also passes into the formation energies of charged states, and of those with a shallow or localised carrier.", "The remaining notes are on the crystal's structure and ground state.", "The gap in r²SCAN is typically 20 to 30% too narrow, by our tests."], "caution": "The crystal's structure or ground state is in some doubt; see the notes after the results.", "values": {"host_band_gap_eV": 4.4, "stable_charges": [1, 0], "transition_levels": [{"charges": "+1/0", "above_valence_band_eV": 4.37, "below_conduction_band_eV": 0.03, "kind": "shallow donor"}], "formation_energy_with_fermi_level_at_valence_band_top_eV": {"+1": -2.88, "0": 1.49}, "formation_energy_with_fermi_level_in_mid_gap_eV": -0.68, "growth_for_these_energies": {"favours_the_defect": "most", "chemical_potentials_from_elements_at_0_K_eV": {"Si": -2.29, "Ga": -0.27}, "in_equilibrium_with": ["elemental Zn", "solid SiO₂ from the Materials Project"]}}, "structure": {"origin_choice": 2, "cell": {"a": 8.328}, "sites": [["Zn", "8a", 0.125, 0.125, 0.125], ["Ga", "16d", 0.5, 0.5, 0.5], ["O", "32e", 0.2616, 0.2616, 0.2616]], "relaxed_in": "r²SCAN", "starting_structure": "a calculated one from the Materials Project"}, "ground_state": {"method": "r²SCAN", "program": "our DFT code", "energy_above_hull_meV_per_atom": 0, "magnetic_order": "none"}, "notes_on_the_results": {"notes": ["Aligned by the mean electrostatic potential, HSE06's valence-band top lies 0.85 eV below r²SCAN's, and its conduction-band bottom 0.32 eV above r²SCAN's, whose gap is 3.23 eV with the supercell's settings. Unless it is said below, a deep level stays put while those edges move, so its depth changes by that edge's shift.", "The level (+1/0) is shallow: no deeper state of its electron was found by a search that began in PBEsol, and a hydrogen-like model with a calculated band mass of 0.27 free-electron masses binds it by roughly 0.033 eV.", "At a charge of +1, it has 6 O at 1.82 Å, where Ga had 6 O at 1.99 Å.", "O₂ is taken as no richer than at 1000 K and 1 bar, and all else is at 0 K. With the Fermi level less than 2.88 eV above the valence-band top its energy is below zero, so it would form until it had pushed the Fermi level back.", "The remaining notes are on the crystal's structure and ground state.", "Learned potentials relaxed some other structures of this formula and put them higher, and DFT didn't calculate them, so one may still be lower."]}, "run_times": {"this_property": ["Our DFT code, r²SCAN single point (14 atoms, 4×4×4 k-mesh): 5 s on 4 vCPUs (Intel Xeon Platinum 8259CL).", "Our DFT code, HSE06 single point with band energies (14 atoms, 4×4×4 k-mesh, bands at 1 k-point): 22 s on 16 vCPUs (AMD EPYC).", "Our DFT code, r²SCAN single point with band energies (14 atoms, 5×5×5 k-mesh, bands at 4 k-points): 6 s on 4 vCPUs (AMD EPYC).", "Our DFT code, r²SCAN DFPT Γ-point phonons, permittivity and Born charges with their ground state (14 atoms, 4×4×4 k-mesh, 4×4×4 k-mesh for the density and further k-points of its own for the field's response): 13 s on 16 vCPUs (AMD EPYC).", "pydefect, finite-size charge corrections, 6 runs: 2 s each on 4 vCPUs, summing to 12 s.", "Its runs, timed or not, include those on the perfect crystal, and any on an element, but not those behind its hull of competing phases."]}}